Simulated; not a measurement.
{"material": "amorphous SiO₂/largely crystalline HfO₂ with an oxide layer of 50% Al and 50% Bi", "family": "dipole layers between amorphous silica and largely crystalline hafnia", "design": {"dopant": "Bi", "codopant": "Al", "share": 50}, "added_cations_1e14_per_cm2": {"Al": 3.63, "Bi": 3.63}, "method": "Learned potentials made this structure. NEP89 quenched the two films, and PET-MAD relaxed them, and then, with every mass set to 25 u, melted the middle of the stack at 5000 K, held it at 3200 K for 4.5 ps, cooled it to 1400 K in 9 ps and then to 100 K, and relaxed it. r²SCAN at 500 eV (PAW, Γ point, dipole correction) then relaxed it for up to 12 steps, towards 0.12 eV/Å. Atoms tagged 0 stayed where the potentials put them, and those tagged 2 moved as one body. The undoped stacks' and crystalline oxides' values were calculated beforehand in the DFT code, with the same PAW files. A threshold shift is the vacuum step of a blank, which is the same stack with a layer of HfO₂, less this stack's.", "check_against_measurements": "This method missed its check: for six elements, differences between mean shifts were 0.32 V off, where 0.25 was allowed and predicting no change gives 0.44. That supports a large change's direction, and not its size. The other quantities are unchecked. Measured with Al alone, in other stacks: +40 mV for each 10¹⁴/cm² (Suarez-Segovia et al., IEEE Electron Device Letters), and +0.12 V for 0.56 nm of its oxide (Zheng et al., IEEE Transactions on Electron Devices, 2022). No measured shift was compared for Bi.", "limits": "There is no silicon channel, gate metal or fixed charge, and the layer was put at the interface by hand. The potentials have no explicit long-range electrostatics. PET-MAD's energies favour large dipoles more than r²SCAN's do, so it probably exaggerates differences between layers. The slab's free faces can set its gap. The melt's height is fixed by an assumed volume for each oxide, which the added thickness mostly repeats.", "note": "This is one small glass. Its step scatters from glass to glass by 0.6 to 1.2 V, depending on the layer, so only the mean of many is a prediction. A state's shares are as the DFT code divides it among the atoms, and another division would give other shares.", "zero_of_the_shifts": "The blank only adds HfO₂ to HfO₂, which should shift nothing, yet its vacuum step lies 0.26 ± 0.05 V from that of the stack with no layer, for an unknown cause. So the zero of these shifts is unsure by about that much, and those from the blank were mostly more negative than the measured ones.", "threshold_shift_of_all_cells_V": {"mean": -0.333, "standard_error": 0.073, "cells": 126, "mean_from_the_stack_with_no_layer": -0.07}, "r2SCAN": {"vacuum_step_hafnia_less_silica_eV": -2.278, "slab_gap_eV": 2.768, "highest_filled_state_shares": {"Si": 0.05, "O": 0.95, "Hf": 0.0, "Bi": 0.0, "Al": 0.0}, "lowest_empty_state_shares": {"Si": 0.01, "O": 0.39, "Hf": 0.06, "Bi": 0.54, "Al": 0.0}, "threshold_shift_V": 0.652, "largest_force_left_eV_per_angstrom": 0.415, "dopants": {"Al": {"effective_coordination_number": 4.09, "oxygen_bond_angstrom": 1.788, "share_of_its_oxygens_on_Si": 0.13, "share_of_its_oxygens_on_Hf": 0.73}, "Bi": {"effective_coordination_number": 3.34, "oxygen_bond_angstrom": 2.187, "share_of_its_oxygens_on_Si": 0.18, "share_of_its_oxygens_on_Hf": 0.64}}, "Si_O_Si_bridges": 46, "oxygens_on_one_Si": 5, "O_O_bonds": 0}, "structure_from_the_learned_potentials": {"cell_angstrom": [10.5, 10.5, 29.0], "elements": "Si Si O O Si O O Si O Si Si Si O O O O Si Si O O O O Si O O O O O Si O Si O O O O O Si O Si O Si O O O O O O O O O Si O Si Si Si Si O Si O O O O O Si Si O O O O O O Si O O O O O O Hf O O O O O Hf O O Hf O Hf O O Hf O O O Hf Hf O Hf Hf O O Hf O O O O Hf Hf O Hf Hf Hf O O O O Hf O O O O O O O Hf O Hf Hf O O Hf O O O O Hf Hf Hf O Hf O O Bi O O O O Al O Al Bi Bi O O O O O O Bi Al Al O", "tags": "10011110111001011101001010100101101010011100011111101000111000010011101011221221211222222111112112122221121222212121111222111111212221212121112211111111111111111111", "positions_angstrom": [[6.981, 4.803, 12.848], [10.06, 7.42, 6.282], [2.42, 7.739, 7.421], [3.568, 8.19, 9.777], [0.417, 8.324, 12.583], [0.58, 3.462, 9.399], [6.113, 5.749, 9.897], [6.4, 3.985, 6.829], [4.987, 0.932, 10.693], [1.796, 1.333, 12.133], [8.317, 1.983, 12.104], [7.18, 6.887, 5.976], [9.618, 8.591, 7.334], [3.279, 1.076, 12.719], [2.889, 2.609, 8.345], [0.513, 9.217, 9.339], [0.339, 3.452, 10.996], [7.204, 4.549, 9.584], [6.654, 5.325, 5.886], [0.088, 4.887, 11.641], [2.307, 5.9, 5.625], [6.117, 7.909, 5.245], [4.877, 5.371, 10.904], [0.992, 3.598, 6.819], [3.952, 4.38, 10.024], [8.722, 7.001, 5.416], [9.503, 7.146, 10.223], [6.251, 1.048, 8.392], [8.091, 9.01, 7.699], [5.532, 4.597, 12.157], [3.432, 8.661, 8.271], [1.747, 0.529, 10.692], [0.803, 0.982, 13.348], [0.709, 1.144, 8.266], [6.4, 3.161, 9.987], [4.889, 4.062, 7.398], [9.354, 5.981, 11.408], [2.571, 5.163, 8.099], [4.986, 8.916, 5.87], [1.929, 8.149, 11.912], [1.453, 0.011, 9.17], [9.938, 9.285, 11.642], [0.806, 8.001, 5.378], [0.138, 6.085, 7.043], [6.625, 2.439, 6.248], [5.679, 0.761, 13.328], [7.512, 1.138, 10.96], [6.627, 5.306, 14.333], [9.7, 2.362, 11.389], [8.592, 4.81, 10.289], [3.45, 8.073, 11.374], [2.778, 10.134, 8.264], [9.65, 8.749, 10.104], [1.266, 2.675, 8.154], [3.678, 4.028, 8.465], [6.469, 0.862, 6.768], [4.081, 6.599, 11.62], [4.612, 0.362, 12.177], [7.951, 5.966, 12.317], [7.447, 4.266, 8.028], [7.717, 10.283, 6.712], [4.834, 8.659, 7.477], [3.55, 8.438, 5.184], [6.296, 1.552, 9.956], [1.484, 5.181, 6.873], [7.299, 7.582, 7.462], [1.664, 2.904, 11.774], [8.313, 9.331, 9.302], [8.515, 1.032, 13.404], [5.354, 0.035, 5.843], [4.367, 9.237, 12.068], [2.321, 7.546, 5.806], [2.553, 9.53, 18.264], [9.075, 4.806, 15.912], [3.697, 4.246, 23.765], [6.142, 7.74, 23.813], [7.885, 0.688, 20.155], [6.462, 5.988, 22.001], [7.579, 0.74, 22.281], [9.288, 10.254, 15.514], [3.741, 5.985, 21.805], [10.498, 2.65, 17.897], [2.63, 7.697, 20.139], [8.996, 9.488, 21.804], [7.579, 4.239, 22.287], [8.95, 7.74, 23.762], [3.696, 0.741, 23.756], [2.33, 7.737, 22.282], [6.137, 0.736, 23.806], [1.373, 4.268, 18.439], [5.217, 2.386, 18.042], [8.006, 7.748, 16.445], [9.3, 9.448, 19.741], [10.408, 0.684, 19.547], [8.944, 0.742, 23.757], [7.803, 2.452, 18.325], [1.443, 7.697, 18.438], [10.244, 5.988, 23.39], [0.267, 6.022, 18.204], [2.33, 4.239, 22.287], [4.995, 9.486, 23.384], [6.461, 2.49, 21.998], [1.216, 9.489, 22.003], [7.425, 5.82, 15.999], [3.05, 5.856, 18.319], [6.141, 4.235, 23.816], [5.062, 7.463, 19.647], [8.989, 2.493, 21.804], [4.993, 5.986, 23.392], [2.327, 0.74, 22.285], [3.74, 2.496, 21.806], [9.274, 6.0, 19.695], [7.582, 7.738, 22.286], [3.855, 2.474, 19.707], [1.211, 5.987, 21.996], [2.546, 2.474, 18.147], [1.289, 4.288, 16.236], [7.859, 7.794, 20.042], [9.275, 2.448, 19.691], [8.948, 4.246, 23.762], [3.743, 9.486, 21.8], [1.21, 2.488, 21.995], [2.631, 0.771, 20.122], [5.424, 9.525, 18.176], [2.52, 4.15, 20.166], [10.362, 4.209, 19.865], [1.409, 0.758, 18.093], [7.978, 9.655, 18.117], [10.243, 9.487, 23.392], [6.596, 4.099, 18.647], [0.892, 7.736, 23.812], [0.886, 0.74, 23.814], [4.992, 2.488, 23.391], [5.144, 0.779, 19.938], [0.891, 4.236, 23.813], [7.899, 4.211, 20.208], [3.7, 7.739, 23.755], [3.981, 9.481, 19.695], [10.241, 2.489, 23.389], [6.574, 7.85, 18.332], [7.648, 5.863, 18.288], [6.563, 0.743, 18.471], [6.466, 9.487, 21.993], [8.99, 5.99, 21.804], [5.19, 2.599, 15.836], [10.411, 7.745, 19.986], [4.982, 4.465, 19.721], [10.469, 9.079, 17.842], [6.353, 4.164, 16.635], [0.42, 10.474, 14.712], [0.672, 8.86, 14.089], [3.814, 6.395, 16.755], [7.238, 10.252, 14.36], [10.138, 3.036, 15.768], [10.148, 6.932, 12.683], [3.626, 5.396, 15.342], [2.259, 7.356, 16.48], [7.672, 3.327, 12.791], [1.19, 0.705, 16.155], [5.509, 6.808, 16.94], [1.696, 5.967, 14.894], [9.066, 9.102, 16.762], [3.937, 6.025, 19.941], [6.55, 0.996, 16.159]]}, "structure_after_r2SCAN": {"cell_angstrom": [10.5, 10.5, 29.0], "elements": "Si Si O O Si O O Si O Si Si Si O O O O Si Si O O O O Si O O O O O Si O Si O O O O O Si O Si O Si O O O O O O O O O Si O Si Si Si Si O Si O O O O O Si Si O O O O O O Si O O O O O O Hf O O O O O Hf O O Hf O Hf O O Hf O O O Hf Hf O Hf Hf O O Hf O O O O Hf Hf O Hf Hf Hf O O O O Hf O O O O O O O Hf O Hf Hf O O Hf O O O O Hf Hf Hf O Hf O O Bi O O O O Al O Al Bi Bi O O O O O O Bi Al Al O", "tags": "10011110111001011101001010100101101010011100011111101000111000010011101011221221211222222111112112122221121222212121111222111111212221212121112211111111111111111111", "positions_angstrom": [[6.968, 4.668, 12.811], [10.06, 7.42, 6.282], [2.42, 7.739, 7.421], [3.708, 8.119, 9.723], [0.512, 8.052, 12.405], [0.64, 3.418, 9.446], [6.154, 5.646, 9.94], [6.4, 3.985, 6.829], [5.111, 0.753, 10.729], [1.916, 1.278, 12.134], [8.381, 1.881, 12.098], [7.18, 6.887, 5.976], [9.618, 8.591, 7.334], [3.422, 1.047, 12.687], [2.889, 2.609, 8.345], [0.502, 9.229, 9.322], [0.402, 3.412, 11.032], [7.241, 4.459, 9.592], [6.654, 5.325, 5.886], [0.143, 4.871, 11.597], [2.307, 5.9, 5.625], [6.117, 7.909, 5.245], [4.9, 5.28, 10.91], [0.992, 3.598, 6.819], [3.959, 4.316, 10.029], [8.722, 7.001, 5.416], [9.503, 7.092, 10.186], [6.251, 1.048, 8.392], [8.091, 9.01, 7.699], [5.479, 4.504, 12.201], [3.432, 8.661, 8.271], [1.78, 0.516, 10.693], [0.963, 0.848, 13.393], [0.709, 1.144, 8.266], [6.457, 3.073, 10.03], [4.889, 4.062, 7.398], [9.341, 5.892, 11.353], [2.571, 5.163, 8.099], [4.986, 8.916, 5.87], [1.838, 7.783, 11.491], [1.452, 0.01, 9.16], [10.006, 9.166, 11.642], [0.806, 8.001, 5.378], [0.138, 6.085, 7.043], [6.625, 2.439, 6.248], [5.797, 0.325, 13.346], [7.626, 1.034, 10.927], [6.773, 5.142, 14.32], [9.784, 2.32, 11.467], [8.66, 4.715, 10.235], [3.415, 7.921, 11.272], [2.778, 10.134, 8.264], [9.661, 8.699, 10.079], [1.266, 2.675, 8.154], [3.678, 4.028, 8.465], [6.469, 0.862, 6.768], [4.116, 6.507, 11.622], [4.675, 0.167, 12.188], [7.894, 5.821, 12.204], [7.447, 4.266, 8.028], [7.717, 10.283, 6.712], [4.834, 8.659, 7.477], [3.55, 8.438, 5.184], [6.364, 1.458, 9.97], [1.484, 5.181, 6.873], [7.299, 7.582, 7.462], [1.722, 2.868, 11.868], [8.314, 9.302, 9.311], [8.587, 0.958, 13.425], [5.354, 0.035, 5.843], [4.163, 9.123, 12.07], [2.321, 7.546, 5.806], [3.162, 8.672, 17.898], [9.792, 4.185, 15.066], [4.357, 3.381, 23.415], [6.802, 6.875, 23.463], [8.519, -0.141, 19.812], [7.122, 5.123, 21.651], [8.238, -0.125, 21.931], [9.691, 9.626, 15.201], [4.401, 5.12, 21.455], [11.17, 1.794, 17.698], [3.264, 6.86, 19.784], [9.655, 8.623, 21.454], [8.239, 3.374, 21.937], [9.609, 6.875, 23.412], [4.356, -0.124, 23.406], [2.99, 6.872, 21.933], [6.797, -0.13, 23.456], [1.996, 3.386, 18.143], [5.91, 1.672, 17.732], [8.516, 7.027, 16.112], [9.943, 8.591, 19.375], [11.051, -0.207, 19.248], [9.603, -0.123, 23.407], [8.477, 1.62, 17.951], [2.091, 6.835, 18.035], [10.903, 5.123, 23.04], [0.92, 5.14, 17.846], [2.99, 3.374, 21.937], [5.655, 8.621, 23.034], [7.12, 1.625, 21.649], [1.875, 8.624, 21.653], [8.155, 5.079, 15.662], [3.65, 5.01, 18.078], [6.801, 3.37, 23.466], [5.719, 6.682, 19.401], [9.649, 1.628, 21.455], [5.652, 5.122, 23.042], [2.987, -0.125, 21.935], [4.4, 1.631, 21.456], [9.963, 5.149, 19.346], [8.242, 6.873, 21.936], [4.538, 1.67, 19.353], [1.871, 5.122, 21.646], [3.248, 1.638, 17.788], [1.778, 3.35, 15.908], [8.511, 6.923, 19.691], [9.896, 1.594, 19.359], [9.607, 3.381, 23.412], [4.403, 8.621, 21.45], [1.87, 1.624, 21.645], [3.277, -0.074, 19.771], [6.06, 8.656, 17.828], [3.152, 3.227, 19.843], [11.005, 3.384, 19.589], [2.06, -0.029, 17.839], [8.608, 8.861, 17.797], [10.902, 8.622, 23.042], [7.259, 3.305, 18.228], [1.552, 6.871, 23.462], [1.546, -0.125, 23.464], [5.652, 1.623, 23.041], [5.769, -0.06, 19.543], [1.55, 3.371, 23.463], [8.511, 3.349, 19.836], [4.359, 6.874, 23.405], [4.606, 8.64, 19.331], [10.901, 1.624, 23.039], [7.206, 7.012, 18.039], [8.463, 4.998, 17.862], [7.181, -0.065, 18.077], [7.126, 8.622, 21.643], [9.649, 5.125, 21.454], [5.759, 1.915, 15.439], [11.083, 6.902, 19.611], [5.65, 3.686, 19.358], [11.042, 8.158, 17.417], [7.295, 3.239, 16.156], [0.844, 9.985, 14.521], [1.178, 8.506, 13.779], [4.483, 5.36, 16.525], [7.663, 9.741, 14.018], [10.499, 2.253, 15.488], [10.02, 6.839, 12.666], [4.312, 4.104, 15.319], [2.986, 6.319, 16.063], [7.604, 3.167, 12.731], [1.719, -0.039, 15.937], [6.153, 5.715, 16.894], [2.486, 4.822, 14.544], [9.62, 8.355, 16.386], [4.632, 5.232, 19.619], [7.017, 0.156, 15.882]]}, "run_times": ["melt and quench of 2 cells with the learned potential PET-MAD, 64 runs (164 atoms): 3,528 to 5,524 s each on 4 vCPUs (AMD EPYC).", "r²SCAN relaxation, 128 runs (164 atoms): 132 to 892 s each on 16 vCPUs (AMD EPYC, Intel Xeon).", "HSE06 single point, 4 runs (164 atoms): 434 to 742 s each on 16 vCPUs (AMD EPYC, Intel Xeon)."]}